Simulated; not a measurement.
{"material": "amorphous Si₇₁Al₂₉ oxynitride with 40% N", "family": "silicate glasses and oxynitrides", "design": {"base": "Si", "second": "Al", "second_percent": 29, "third": null, "third_percent": 0, "fourth": null, "fourth_percent": 0, "nitrogen": 40}, "nominal_atomic_percent": {"Al": 11.39, "N": 24.29, "O": 36.43, "Si": 27.89}, "method": "One cell of this glass, which learned potentials quenched from the melt and DFT then relaxed. One cell's values scatter about the glass's. Springs kept the hot anions from pairing. So fast a quench leaves more disorder than a real glass has, and the composition may really crystallise or unmix. VASP then calculated the cells in r²SCAN+rVV10 at one k-point, without spin. A cell counts as relaxed if no force is over 0.15 eV/Å. A learned potential proposes how the ions follow a strain or a field, and directions in which it slides are pinned. That can leave one cell's modulus a fifth too high. The moduli are Voigt's averages, an upper bound. Neighbours are counted within 1.32 times the cation's usual distance to its three nearest anions, and their means are over the cations. The mean bond length averages each kind of bond's median. The formation energy is from the elements' crystals and molecules, whose runs had their own cutoff and k-meshes, with no correction. The electrons' responses are plain r²SCAN's. The spectrum is of independent electrons on a finer mesh, with the empty bands raised by HSE06's shift. Tauc's line is fitted where α is 30,000 to 200,000 per cm, and no gap is given where it ends well below the cells' lowest transitions. The index is at 633 nm, from ε∞ in a finite field, with that spectrum's dispersion.", "check_against_measurements": {"summary": "Against measurements on dense films and bulk glasses of oxides and oxynitrides, this method's mean error, and its root-mean-square error in a change, were: density 1% low and 5% (45 cases); Young's modulus 18% low and 21% (29 cases); index 1% high and 3% (34 cases); dielectric constant κ 3% low and 37% (76 cases); Tauc gap 13% low and 23% (31 cases, and 1 with no value). Over amorphous materials of all sorts, they were 1% high and 2% for 50 bond lengths, and 1% high and 13% for 53 coordination numbers. No formation energy or thermal conductivity was compared.", "properties": {"density": {"bar": "met", "least_change_taken_as_resolved": "12%"}, "Young's modulus": {"bar": "missed, with an error in a change of 21% (23% among films), against a bar of 11% and 64% for predicting no change", "least_change_taken_as_resolved": "26%"}, "refractive index": {"bar": "missed, with an error in a change of 4.1% among films, against a bar of 3.5% and 19% for predicting no change", "least_change_taken_as_resolved": "7%"}, "dielectric constant κ": {"bar": "missed, with an error in a change of 37% (45% among films), against a bar of 15% and 90% for predicting no change", "least_change_taken_as_resolved": "57%"}, "Tauc gap": {"bar": "missed, with an error in a change of 23%, against a bar of 9% and 39% for predicting no change", "least_change_taken_as_resolved": "26%"}, "mean bond length": {"bar": "missed, with an error in a change of 2.7% among films, against a bar of 2% and 22% for predicting no change", "least_change_taken_as_resolved": "4%"}, "mean coordination number": {"bar": "missed, with an error in a change of 13% (15% among films), against a bar of 10% and 69% for predicting no change", "least_change_taken_as_resolved": "17%"}}}, "atoms_in_the_cell": {"Al": 11, "N": 23, "O": 36, "Si": 27}, "density_g_per_cm3": 2.799, "youngs_modulus_gpa": 150.957, "mean_coordination": 4.0, "mean_bond_length_angstrom": 1.72, "formation_energy_ev_per_atom": -2.18, "static_dielectric_constant": 6.554, "refractive_index": 1.748, "tauc_gap_ev": 5.012, "bulk_modulus_gpa": 96.314, "shear_modulus_gpa": 60.93, "electronic_dielectric_constant": 2.993, "hse06_gap_between_levels_at_gamma_ev": 4.428, "failures": [], "structure_from_the_learned_potential": {"cubic_cell_side_angstrom": 10.508, "positions_angstrom": {"Al": [[7.94, 8.384, 3.729], [1.646, 2.295, 3.124], [2.173, 5.26, 3.387], [6.705, 0.357, 4.281], [1.707, 9.256, 6.779], [4.698, 8.302, 7.771], [8.346, 8.693, 8.749], [4.784, 2.315, 0.37], [8.094, 9.957, 1.074], [3.246, 9.007, 10.507], [3.372, 3.888, 8.728]], "N": [[7.598, 8.099, 10.422], [8.75, 2.425, 2.622], [3.886, 8.962, 1.77], [7.892, 9.659, 4.98], [3.911, 7.663, 4.2], [6.774, 2.234, 4.084], [10.457, 8.719, 6.384], [2.092, 0.575, 2.962], [9.677, 0.416, 0.9], [5.152, 4.019, 8.061], [9.185, 2.971, 0.008], [1.344, 8.403, 2.908], [5.022, 9.159, 9.592], [5.308, 1.495, 9.181], [1.139, 2.182, 1.209], [5.657, 6.863, 8.476], [7.754, 2.543, 8.188], [8.996, 3.195, 5.746], [6.636, 0.237, 2.175], [2.468, 9.7, 5.196], [3.981, 1.026, 1.297], [10.318, 1.125, 8.921], [1.779, 10.161, 0.077]], "O": [[0.638, 6.844, 8.146], [2.4, 3.787, 2.437], [7.408, 4.971, 7.148], [3.243, 5.1, 4.723], [9.839, 4.147, 8.192], [8.913, 8.941, 2.324], [5.433, 5.579, 3.291], [0.492, 2.463, 4.31], [4.935, 10.278, 3.972], [10.066, 7.057, 1.202], [8.554, 7.377, 7.684], [9.892, 9.073, 9.485], [5.327, 6.039, 6.003], [0.479, 5.264, 3.651], [2.786, 5.41, 8.287], [7.652, 6.014, 1.688], [2.885, 7.994, 7.513], [3.518, 3.659, 0.108], [6.48, 7.889, 3.029], [1.949, 0.104, 7.805], [9.897, 5.968, 5.982], [10.389, 10.111, 4.145], [0.913, 4.561, 10.489], [7.583, 0.544, 10.046], [5.391, 6.776, 0.79], [8.354, 4.832, 3.992], [4.946, 9.183, 6.311], [1.024, 2.456, 6.781], [2.769, 6.327, 2.164], [6.213, 2.83, 1.224], [8.955, 5.651, 9.975], [2.619, 7.479, 9.972], [9.698, 0.786, 6.21], [7.051, 9.748, 8.07], [9.379, 7.239, 3.817], [2.333, 2.497, 8.853]], "Si": [[1.448, 9.851, 3.868], [8.577, 6.748, 0.571], [9.835, 2.038, 1.315], [3.014, 7.81, 2.691], [10.361, 2.184, 5.739], [4.827, 10.33, 2.224], [8.242, 3.185, 4.168], [1.99, 3.64, 0.797], [5.935, 7.608, 10.0], [4.05, 9.175, 4.986], [8.538, 3.828, 7.252], [9.671, 5.691, 4.417], [6.19, 6.523, 2.213], [2.194, 6.853, 8.566], [8.767, 1.721, 9.398], [4.512, 6.075, 4.589], [10.003, 7.22, 7.044], [9.901, 4.356, 9.818], [0.141, 10.356, 10.085], [6.146, 10.493, 9.183], [2.26, 0.698, 1.294], [9.51, 9.86, 5.508], [7.029, 2.012, 2.349], [10.266, 7.97, 2.512], [6.099, 2.695, 8.354], [1.288, 1.534, 8.095], [5.89, 5.512, 7.449]]}}, "structure_relaxed_by_dft": {"cubic_cell_side_angstrom": 10.504, "positions_angstrom": {"Al": [[7.937, 8.394, 3.72], [1.639, 2.296, 3.112], [2.171, 5.252, 3.379], [6.693, 0.358, 4.276], [1.702, 9.248, 6.777], [4.691, 8.292, 7.764], [8.342, 8.684, 8.744], [4.785, 2.319, 0.367], [8.09, 9.957, 1.074], [3.242, 8.994, 0.0], [3.37, 3.88, 8.721]], "N": [[7.592, 8.096, 10.428], [8.75, 2.429, 2.623], [3.89, 8.954, 1.767], [7.886, 9.664, 4.98], [3.917, 7.664, 4.202], [6.77, 2.229, 4.081], [10.446, 8.714, 6.39], [2.086, 0.578, 2.956], [9.667, 0.424, 0.887], [5.149, 4.016, 8.059], [9.188, 2.973, 0.005], [1.35, 8.398, 2.911], [5.02, 9.153, 9.591], [5.307, 1.493, 9.176], [1.143, 2.188, 1.204], [5.653, 6.861, 8.476], [7.756, 2.531, 8.185], [8.999, 3.197, 5.744], [6.635, 0.236, 2.182], [2.464, 9.704, 5.197], [3.983, 1.024, 1.292], [10.322, 1.115, 8.916], [1.78, 10.153, 0.078]], "O": [[0.628, 6.828, 8.153], [2.4, 3.788, 2.429], [7.403, 4.966, 7.145], [3.238, 5.098, 4.717], [9.839, 4.138, 8.185], [8.915, 8.937, 2.311], [5.442, 5.571, 3.303], [0.495, 2.483, 4.304], [4.926, 10.273, 3.966], [10.057, 7.041, 1.213], [8.541, 7.364, 7.683], [9.883, 9.063, 9.479], [5.321, 6.041, 6.006], [0.476, 5.283, 3.639], [2.783, 5.402, 8.289], [7.643, 5.987, 1.678], [2.878, 7.982, 7.508], [3.524, 3.664, 0.104], [6.487, 7.887, 3.004], [1.958, 0.099, 7.801], [9.898, 5.962, 5.981], [10.38, 10.095, 4.14], [0.904, 4.57, 10.495], [7.572, 0.545, 10.059], [5.387, 6.761, 0.788], [8.347, 4.834, 3.99], [4.941, 9.197, 6.322], [1.042, 2.46, 6.781], [2.784, 6.32, 2.163], [6.215, 2.833, 1.22], [8.946, 5.656, 9.96], [2.611, 7.472, 9.971], [9.719, 0.792, 6.206], [7.068, 9.757, 8.073], [9.369, 7.245, 3.82], [2.331, 2.492, 8.87]], "Si": [[1.448, 9.854, 3.866], [8.57, 6.741, 0.574], [9.832, 2.043, 1.313], [3.019, 7.806, 2.691], [10.37, 2.197, 5.738], [4.822, 10.323, 2.217], [8.235, 3.185, 4.169], [1.992, 3.644, 0.787], [5.929, 7.6, 9.997], [4.045, 9.179, 4.991], [8.533, 3.821, 7.249], [9.663, 5.696, 4.415], [6.189, 6.51, 2.212], [2.186, 6.843, 8.564], [8.771, 1.714, 9.399], [4.509, 6.075, 4.591], [9.994, 7.215, 7.045], [9.891, 4.359, 9.81], [0.145, 10.342, 10.079], [6.143, 10.49, 9.183], [2.262, 0.699, 1.29], [9.502, 9.86, 5.511], [7.024, 2.012, 2.348], [10.269, 7.968, 2.514], [6.104, 2.699, 8.362], [1.291, 1.528, 8.095], [5.886, 5.511, 7.45]]}}, "run_times": ["melt and quench on the learned potential PET-MAD-S 1.6 (with VASP's single points, to correct its pressure), 6 runs (97 to 102 atoms): 5,363 to 13,672 s each on 4 vCPUs (AMD EPYC, Intel Xeon).", "r²SCAN+rVV10 relaxation in VASP, 6 runs (97 to 102 atoms): 176 to 433 s each on 16 vCPUs (AMD EPYC, Intel Xeon).", "r²SCAN response to a field in VASP, 4 runs (97 to 102 atoms): 531 to 743 s each on 16 vCPUs (AMD EPYC, Intel Xeon).", "r²SCAN+rVV10 force constants in VASP, 4 runs (97 to 102 atoms): 479 to 1,398 s each on 16 vCPUs (AMD EPYC, Intel Xeon).", "r²SCAN+rVV10 elastic constants in VASP, 6 runs (97 to 102 atoms): 586 to 1,318 s each on 16 vCPUs (AMD EPYC, Intel Xeon).", "HSE06 levels in VASP, 4 runs (97 to 102 atoms): 90 to 137 s each on 16 vCPUs (AMD EPYC, Intel Xeon).", "r²SCAN optical spectrum in VASP, 4 runs (97 to 102 atoms): 376 to 514 s each on 16 vCPUs (AMD EPYC)."]}